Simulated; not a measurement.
{"formula": "Mo3MnB4", "space_group": "Pm", "property": "orbital make-up of the electronic states", "method": {"name": "r²SCAN, with Löwdin's projections of the states", "program": "our DFT code", "known_error": "In our tests on 61 crystals, our DFT code and VASP agreed within 0.05 eV on a centre and 1 point on a share nine times in ten, but another choice of orbitals often changes a share by 10 to 60% of itself, and typically moves a centre by 0.1 eV, or by 0.3 for an early metal's d and 0.7 for a metal's p."}, "notes": ["Our DFT code projects the states on free atoms' orbitals, made orthogonal by Löwdin's method, and our own script averages over energy, so counts and shares are approximate.", "A shell's centre is the mean energy of the middle 80% of its filled states, over all its element's atoms, and its marks are the means around their 10% and 90% points. Its count includes its share of the bonds, so a formally empty shell has one too.", "Energies are from the Fermi level, and states are counted down to −12 eV, or −17 for Mo 4d and B 2p. A shell may have gaps between its marks, so its centre is a mean and needn't be a level. Weight in a distant band can pull a mark far out, and the centre too.", "Densities of states are of both spins, and are converged to about 5%, except beside narrow peaks and in dips. Those at the Fermi level are averaged over about 0.1 eV, so beside a steep edge they take in its tail.", "The rest of the states lies in shells that aren't named, such as most elements' outer s, or in no orbital, as between the atoms. Most metals' empty p shells aren't projected on, so their neighbours' counts and shares take in part of that weight.", "The remaining notes are on the crystal's structure and ground state.", "r²SCAN can give a metal moments that are too large, or that the real one lacks, and can choose the wrong order."], "caution": "The crystal's structure or ground state is in some doubt; see the notes after the results.", "structure": {"cell": {"a": 4.444, "b": 3.046, "c": 6.332, "beta": 110.67}, "sites": [["Mo", "1a", 0, 0, 0], ["Mo", "1a", -0.0019, 0, 0.4956], ["Mo", "1b", 0.4239, 0.5, 0.8531], ["Mn", "1b", 0.4232, 0.5, 0.3526], ["B", "1a", 0.5832, 0, 0.1479], ["B", "1a", 0.5854, 0, 0.6385], ["B", "1b", 0.8266, 0.5, 0.2072], ["B", "1b", 0.8291, 0.5, 0.7019]], "relaxed_in": "r²SCAN", "starting_structure": "a calculated one from the Materials Project"}, "values": {"filled_shells": {"Mo 4d": {"electrons_per_atom": 5.1, "centre_eV": -3.61, "lower_mark_eV": -7.5, "upper_mark_eV": -0.8}, "Mn 3d": {"electrons_per_atom": 5.6, "centre_eV": -2.9, "lower_mark_eV": -5.3, "upper_mark_eV": -0.8}, "B 2p": {"electrons_per_atom": 2.5, "centre_eV": -5.19, "lower_mark_eV": -9.4, "upper_mark_eV": -2.3}}, "states_at_the_fermi_level_per_eV_per_atom": 0.35, "mean_states_per_eV_per_atom_in_ranges_from_the_fermi_level": {"−1.5 to 0 eV": 0.41, "−0.3 to 0 eV": 0.34, "0 to 0.3 eV": 0.36, "0 to 1.5 eV": 0.43}, "shares_at_the_fermi_level_percent": {"Mo 4d": 69, "Mn 3d": 17, "B 2p": 11, "the rest": 4}, "states_at_the_fermi_level_per_eV_per_atom_of_its_element": {"Mo 4d": 0.65, "Mn 3d": 0.47, "B 2p": 0.075}}, "ground_state": {"method": "r²SCAN", "program": "our DFT code", "energy_above_hull_meV_per_atom": 31, "magnetic_order": "antiferromagnetic"}, "notes_on_the_results": {"notes": ["Within 1.5 eV of the Fermi level the density of states, per eV and atom and averaged over about 0.1 eV, is highest (0.62) at the upper end of that range. Within 1.5 eV of the Fermi level it is lowest (0.32) at −0.10 eV.", "The remaining notes are on the crystal's structure and ground state.", "Another structure of this formula, one built by analogy with a form of W₃MnB₄, in space group Pmm2, lies 20 meV per atom below the crystal."]}, "run_times": {"this_property": ["Our DFT code, r²SCAN single point with density of states (16 atoms, 324 k-points, 1,936-point k-mesh for the density of states, spin-polarised): 3.8 min on 16 vCPUs (AMD EPYC)."]}}